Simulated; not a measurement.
{"formula": "RuRhPt2", "space_group": "I-4m2", "property": "optical response and colour of a metal", "method": {"name": "r²SCAN", "program": "dft", "known_error": "In our tests on 21 metals, its reflectance near 633 nm missed the measured one by 4 percentage points in the median, but by 19 to 28 in copper, TiN and AuAl₂, and in an earlier test by 38 in VN."}, "notes": ["The spectrum is that of independent particles, without local fields or spin–orbit coupling. The free electrons' damping isn't calculated, but taken as 0.1 eV. The transitions between bands are smeared by 0.1 eV, and their lifetimes, which would smooth peaks and dips, are left out.", "A reflectance is a flat surface's at normal incidence, and the colour is that of its mirror reflection in daylight. They and ε are means over polarisations. The film is free-standing and has that mean ε, and the sunlight is AM1.5G. The sphere is far smaller than the wavelength, and a value for a range is a mean over photon energy.", "The lowest plasmon is taken as the first energy at which ε₁ rises through zero with an ε₂ under 2, or under 5 if that zero is sharp."], "structure": {"cell": {"a": 3.851, "c": 7.771}, "sites": [["Ru", "2a", 0, 0, 0], ["Rh", "2c", 0, 0.5, 0.25], ["Pt", "2b", 0, 0, 0.5], ["Pt", "2d", 0, 0.5, 0.75]], "relaxed_in": "r²SCAN", "starting_structure": "a calculated one from the Alexandria database"}, "values": {"unscreened_plasma_energy_of_free_electrons_eV": 6.9, "least_unscreened_plasma_energy_over_polarisations_eV": 5.29, "polarisation_of_plasmon_and_onset": "across c", "lowest_plasmon_eV": null, "interband_onset_eV": null, "reflectance_percent": {"450 nm": 77, "550 nm": 78, "633 nm": 79, "650 nm": 80}, "permittivity_at_633_nm": {"ε1": -30, "ε2": 33}, "interband_ε2": {"0.5 eV": 155, "0.75 eV": 209, "1 eV": 101, "1.25 eV": 61, "1.5 eV": 48, "2 eV": 32, "3 eV": 16, "5 eV": 4.1}, "plasmonic_quality_−ε1/ε2_at_633_nm": 0.92, "colour_CIELAB": {"L*": 91, "a*": 0, "b*": 1, "C*": 1}, "sunlight_absorbed_by_an_opaque_piece_percent": 19, "daylight_through_a_10_nm_film_percent": 10, "width_of_hyperbolic_range_eV": 0.0, "absorption_of_a_small_sphere_in_water_um2_per_um3": {"400 to 700 nm": 6.7, "700 to 1350 nm": 1.5}, "mean_interband_ε2_from_800_to_2500_nm": 114}, "ground_state": {"method": "r²SCAN", "program": "dft", "energy_above_hull_meV_per_atom": 26, "magnetic_order": "none"}, "notes_on_the_results": {"notes": ["The free electrons' plasma energy is 6.90 eV (7.6 across c and 5.3 along c). The plasmon is given for light polarised across c, where the crystal conducts best. That polarisation's ε₁ first rises through zero at 8.36 eV, but with an ε₂ of 2.6 that is too damped to count as a plasmon. With such a loss a zero counts only if its width is under a fifth of its energy, and this one's width is 3.67 eV. That polarisation has no plasmon up to 24 eV.", "For light polarised across c, the ε₂ of the transitions between bands is already over 1 at 0.3 eV, the lowest energy that is looked at, so no onset is given.", "The absorption of a small sphere of it in water has no strong, clear peak between 0.5 and 5 eV, but rises to 100 μm² per μm³ by 5 eV. The sphere's plasmon needs ε₁ near −3.5 and a small ε₂.", "From 0.41 eV to 0.74 eV, ε₁ is negative for one polarisation and positive for another. But to count as hyperbolic it has to be larger in size than ε₂ in both, and no such range is 0.05 eV wide. Within that stretch it comes nearest at 0.56 eV, where ε is −148 + 182i across c and 107 + 186i along c."]}, "run_times": {"this_property": ["r²SCAN single point with independent-particle optics (4 atoms, 1,024 k-points, 75 bands, k·p interpolation between the k-points): 80 s on 4 vCPUs (Intel Xeon)."]}}